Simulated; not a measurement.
{"formula": "CuGeAsSe", "space_group": "R3m", "property": "surface energy and work function", "of": {"face": "(1 0 -1 1)", "terminations": ["Cu, with As at 0.41 Å beneath it as cut", "Se, with Ge at 0.41 Å beneath it as cut"]}, "method": {"name": "r²SCAN on a slab", "program": "dft", "known_error": "In our r²SCAN tests, work functions were 0.2 eV too low on average and up to 0.7 (37 faces of 16 crystals), and five elements' mean surface energies within 21% of measurement; compounds' are untested."}, "notes": ["The surface stress is rough: in our test on one face of a metal, it went from 0.8 to 1.9 N/m with the mesh and the thickness.", "The cut breaks 7.7 Cu–Se (2.38 Å) and 3.9 Ge–As (2.51 Å) bonds per nm², for the two new faces together.", "The slab's two sides differ, so its energy and stress are their means, and any pair of numbers is in the order of the terminations.", "The slab is bare and stoichiometric. A learned potential (PET-OMat) chose its cut and starting positions, from which r²SCAN relaxed it, with its middle held. A reconstruction may have been missed, and no other thickness was tried.", "The remaining notes are on the crystal's structure and ground state.", "r²SCAN puts Cu's and Ag's filled d levels too high, so such a compound's gap is typically 0.6 to 1.1 eV too narrow, and can close."], "structure": {"cell": {"a": 3.948, "c": 19.324}, "sites": [["Cu", "3a", 0, 0, 0], ["Ge", "3a", 0, 0, 0.4908], ["As", "3a", 0, 0, 0.8779], ["Se", "3a", 0, 0, 0.3682]], "relaxed_in": "r²SCAN", "starting_structure": "a calculated one from the Alexandria database", "slab": {"atoms": 20, "thickness_A": 16.8, "surface_cell": {"a": 3.95, "b": 6.83, "gamma": 106.8}}}, "values": {"mean_surface_energy_J_per_m2": 0.76, "work_function_eV": [5.2, 5.24], "mean_tensile_surface_stress_averaged_over_directions_N_per_m": 0.5, "outer_atoms_move_out_from_slab_middle_A": [{"Cu": -0.78}, {"Se": 0.06}]}, "ground_state": {"method": "r²SCAN", "program": "dft", "energy_above_hull_meV_per_atom": 0, "magnetic_order": "none"}, "notes_on_the_results": {"notes": ["Another cut of this face gives 0.7 J/m², as the mean of its two sides.", "Another cut of this face gives 0.71 J/m², as the mean of its two sides."]}, "run_times": {"this_property": ["The learned potential PET-OMat, first guess at the structure, which DFT may not use (4 atoms): 9 s on 4 vCPUs (Intel Xeon).", "The learned potential PET-OMat, screening and relaxations of candidate slabs, 3 runs (at most 112 atoms): from 36 s (1 face) to 3.1 min (12 faces) on 16 vCPUs, summing to 4.4 min.", "r²SCAN relaxation in a fixed cell (8 atoms, 100 k-points, cell with vacuum, 4 steps): 12 s on 4 vCPUs (AMD EPYC 9R45).", "r²SCAN single point, 2 runs: 19 s (8 atoms, 196 k-points, cell with vacuum) and 59 s (4 atoms, 2,156 k-points) on 4 vCPUs (Intel Xeon).", "r²SCAN relaxation in a fixed cell, 4 runs (cell with vacuum): from 48 s (20 atoms, 60 k-points, 6 steps) to 5.6 min (40 atoms, 30 k-points, 6 steps) on 16 vCPUs, summing to 11 min.", "r²SCAN single point, 5 runs: from 85 s (20 atoms, 112 k-points, cell with vacuum) to 2.6 min (40 atoms, 56 k-points, cell with vacuum) on 16 vCPUs (Intel Xeon), summing to 9.7 min.", "r²SCAN single point, 2 runs (4 atoms): 2.4 min (2,240 k-points) and 2.6 min (2,352 k-points) on 4 vCPUs (Intel Xeon).", "Together these used 7.2 vCPU-hours.", "These runs were for 5 cuts of its faces together."]}}